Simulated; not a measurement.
{"title": "H• breaking the Si–O back bond of (*CH₂)₂(*O)SiF, from the O side, on α-cristobalite SiO₂(101) with 4.9 single silanols per nm²", "sort": "a radical's attack on a back bond", "process": "chemical etching, by neutral molecules or atoms in a vacuum, with no ions, light or solvent", "equation": "(*CH₂)₂(*O)SiF + H(g) → (*CH₂)₂SiF• + *OH", "notation": "A star marks an atom that is bound to the rest of the solid, a dot a dangling bond, and (g) one molecule or atom in the gas.", "surface": "α-cristobalite SiO₂(101) with 4.9 single silanols per nm². CH₂ took the place of two of the O atoms that bind the reacting atom to the solid. On the reacting Si atom, F took the place of OH.", "molecules": ["H, hydrogen atom"], "series": [{"series": "A radical breaks one of a surface atom's bonds (the etchant: H; the surface: α-cristobalite SiO₂(101) with 4.9 single silanols per nm²; the site: 1; the atom's end groups: F; the atom's bonds to the solid: 3; the atom that the radical attacks: its neighbour; the atom's replaced neighbours: 2 CH₂; the kind of bond: one to the solid)", "what_changes": "the bond", "here": "to *O (a back bond)"}, {"series": "A radical breaks one of a surface atom's bonds (the etchant: H; the surface: α-cristobalite SiO₂(101) with 4.9 single silanols per nm²; the site: 1; the bond: to *O (a back bond); the atom's end groups: F; the atom's bonds to the solid: 3; the atom's replaced neighbours: 2 CH₂)", "what_changes": "the atom that the radical attacks", "here": "its neighbour"}, {"series": "A radical breaks one of a surface atom's bonds (the etchant: H; the surface: α-cristobalite SiO₂(101) with 4.9 single silanols per nm²; the site: 1; the atom's end groups: F; the atom's bonds to the solid: 3; the atom that the radical attacks: its neighbour; the kind of bond: one to the solid)", "what_changes": "the atom's replaced neighbours, and where an atom has unlike bonds the one that breaks", "here": "2 CH₂, bond to *O (a back bond)"}], "method": {"slab": "The slab was cut from the bulk crystal, with two sheets of tetrahedra. Its lowest layers are held at the bulk's places, and their cut bonds are capped with H. Its top was annealed with the learned potential PET-MAD-S 1.6, and r²SCAN+rVV10 then chose among several forms. For this record DFT relaxed all but the 40 held atoms of the slab's 115 (Si₃₂C₂H₁₉O₆₁F), in a periodic cell of 12.86 by 12.86 Å at 99° (1.63 nm²) that is 22.5 Å high. The cell's sides and the held atoms' places were set beforehand, with our DFT code, another plane-wave PAW code.", "dft": "Plane-wave PAW DFT in VASP 6.6.1, with a cutoff of 500 eV, the Γ point alone, Gaussian smearing of 0.01 eV and a dipole correction. Each gas is one molecule in a box, at the same cutoff. The PAW datasets are VASP's C_GW_new, F_GW_new, H_GW, O_GW_new and Si, whose projectors are applied in real space on slabs. Structures were converged on r²SCAN+rVV10's own forces, to 0.03 eV/Å unless a doubt says otherwise, by our optimiser, in which a learned potential only chooses the next point. Each energy is then a single point from a fresh start, with its total moment held at a whole number. Where a closed shell on a slab had orbitals that polarise easily, or a narrow gap, a start with opposed moments was tried too, and a triplet if that won, if the gap was narrow or, in r²SCAN+rVV10, if one atom had filled and empty levels close together. A molecule with a small gap was tried at other total moments. Other methods began from r²SCAN+rVV10's moments, and on a slab kept an open shell's total. The lowest state is given, and that search can miss a lower one. The values in HSE06-D3(BJ), rev-vdW-DF2 and RPBE are such single points on r²SCAN+rVV10's structures, and not those methods' own minima or saddles. RPBE has no dispersion term, so can put a state that dispersion binds, as it does a large adsorbed molecule, far too high. Short launches in RPBE start each run, seed its spins, and print the charges of r²SCAN+rVV10's orbitals, which they then hold still. Their energies and forces, of which VASP can warn, aren't used. HSE06's exact exchange is on VASP's coarser grid (PRECFOCK = Fast), which by an estimate puts about 1% of such cases off by 0.02 to 0.05 eV, or over 10% of a small value.", "search": "Paths were searched with the potential PET-MAD (PET-MAD-S 1.6, learned from r²SCAN without spin), with D3(BJ) added. From 1 choice of reacting atoms it relaxed 128 poses with the bonds half made, tried to climb from 5 of them to saddles, and drove the bonds from 42 other starts, and found 0 paths. One of the lowest paths was then tried in DFT. Each saddle has a negative curvature in DFT, and was followed down on both sides. A lower path, or another reaction altogether, may exist. Any barrier between the gas and the path's start wasn't searched for in DFT. Beside those counts, a second search from 24 new starts, with another learned potential, offered DFT two further paths. The path that is given came from it. Paths that begin after some other reaction were refused. The lowest product was also sought by a second search, from new starts. Products with no other broken bond were also sought from every side of the bond. In a further try DFT led the etchant to the bond along 5 open lines, which PET-MAD had helped to choose. On a line, one of the etchant's atoms was held near points 0.2 Å apart while the rest relaxed roughly, and was then let go. Saddles were sought freely from the humps of any line that ended as asked. Of 5 starts, none gave the step's new bonds with no other change, and none took the etchant to another atom or bond.", "clusters": "A value “on a cluster” is the slab's in HSE06-D3(BJ), plus the named method's less HSE06-D3(BJ)'s on C2H10FOSi2, which is cut from each structure around the reacting atoms, with H on its 5 cut bonds. A gas is its own cluster. Those runs are PySCF's, all-electron and scalar-relativistic (X2C), with density fitting and no counterpoise correction. The functionals are in x2c-TZVPPall with added diffuse functions, and the VV10 and rVV10 terms are evaluated on densities that were converged without them. CCSD(T) is on restricted Hartree–Fock orbitals in x2c-TZVPPall, with a frozen core, and without the empty natural orbitals that MP2 and HSE06 hardly fill. MP2 adds those orbitals and the step to x2c-QZVPPall with diffuse functions, without extrapolating. Whatever the cluster leaves out, such as most of a molecule's binding by dispersion, stays the hybrid's. As a test of the cut, the change from r²SCAN+rVV10 to HSE06-D3(BJ) in the barrier differs by 0.06 eV between cluster and slab, or 4% of that value. In six steps of deposition, ωB97M-V's values on a cluster lay a mean 0.07 eV (6%) from its values on the whole slab in our DFT code, mostly binding more, and 0.19 eV (25%) for one adsorption.", "zero_point_terms": "They are harmonic, from the vibrations of 11 atoms at and around the reacting bonds, with all the others held. DFT's are from central differences of 0.03 Å, which soften the turning of an X–H, so that a free H₂'s or HF's reads up to about 200i cm⁻¹. "}, "known_errors": ["For five abstractions of H from silanes and germane by H or Br atoms in the gas, whose measured activation energies are 0.03 to 0.22 eV, r²SCAN+rVV10 and HSE06-D3(BJ) gave no barrier, and CCSD(T) on r²SCAN+rVV10's paths was 67% too low, so all missed our mark. The highest step of one atom's removal didn't predict the measured activation energies of eight whole etches of Si and SiO₂, and missed our mark. Three of those, all by halogens or their atoms, had a stage for which no path to a stable product was found, and the other five were off by 0.8 eV on average (about 80%). These checks, and any counts of repeated searches, are from calculations in our DFT code, another code. The quickest 26 of 28 steps that were searched afresh in both codes had the same sort of outcome, though in one a search found only a part of the path. Their r²SCAN+rVV10 barriers and other energies differed by a mean 0.018 eV (under 2%), and by at most 0.05 eV but for two reaction energies (0.13 and 0.28 eV), whose searches probably found different products. The other 2 weren't compared.", "In a random 44 steps with a whole barrier, a harder search from another seed moved that by a mean 0.04 eV (3%), and lowered no highest saddle by over 0.05 eV, but in two it found only a barrier 0.3 or 0.5 eV (5 or 48%) higher. Of eight with a partial or stray path, it lowered one by 1.05 eV (75% of those barriers' mean). Of 11 with no barrier, it gave a saddle in one. ", "Energies are electronic ones, extrapolated to no smearing, with no zero-point, thermal or entropy terms and no spin–orbit coupling. They hold for this slab and coverage, and the slab's size wasn't varied for this case.", "A radical's barrier depends on the side from which it comes, and even a harder search can miss the best side. "], "doubts": ["Semilocal DFT spreads an unpaired electron too widely, which usually lowers a radical's barriers, and can remove them."], "reacting_bonds": {"mechanism_searched": "The radical binds to O, and the bond parts. An attack on the bond's other atom is another step.", "site_and_mechanism": "directly", "bonds_to_form": ["O57–H116"], "bonds_to_break": ["Si81–O57"]}, "outcome": "One saddle was found on the path.", "values": [{"quantity": "barrier", "definition": "The energy of the saddle less that of the adsorbed complex. The path itself starts 0.22 eV above the latter, and no barrier between those two was calculated.", "eV": {"r²SCAN+rVV10": 1.67, "CCSD(T) on a cluster": 2.17, "HSE06-D3(BJ)": 1.84, "rev-vdW-DF2": 1.39, "RPBE": 1.67, "ωB97M-V on a cluster": 2.05}, "agreement": "The slab's 3 methods with dispersion span 0.45 eV, or 27% of r²SCAN+rVV10's value.", "zero_point_term_to_add_eV": {"r²SCAN+rVV10": 0.02}}, {"quantity": "saddle's energy from the gas", "definition": "The energy of the saddle less that of the reactants apart. It's negative where the saddle lies below the gas's level.", "eV": {"r²SCAN+rVV10": 1.58, "CCSD(T) on a cluster": 2.13, "HSE06-D3(BJ)": 1.79, "rev-vdW-DF2": 1.29, "RPBE": 1.7, "ωB97M-V on a cluster": 2.0}, "agreement": "The slab's 3 methods with dispersion agree on the sign, and span 0.50 eV, or 32% of r²SCAN+rVV10's value. RPBE, without dispersion, has the same sign as r²SCAN+rVV10.", "zero_point_term_to_add_eV": {"r²SCAN+rVV10": 0.05}}, {"quantity": "reverse barrier", "definition": "The energy of the saddle less that of the path's end.", "eV": {"r²SCAN+rVV10": 0.52, "CCSD(T) on a cluster": 0.75, "HSE06-D3(BJ)": 0.64, "rev-vdW-DF2": 0.42, "RPBE": 0.48, "ωB97M-V on a cluster": 0.67}, "agreement": "The slab's 3 methods with dispersion span 0.22 eV, or 42% of r²SCAN+rVV10's value.", "zero_point_term_to_add_eV": {"r²SCAN+rVV10": -0.17}}, {"quantity": "adsorption energy"}, {"quantity": "reaction energy", "definition": "The energy of the path's end less that of the reactants apart. It's negative where the step releases energy. The product is the minimum in which this path ends, and may not be the lowest.", "eV": {"r²SCAN+rVV10": 1.06, "CCSD(T) on a cluster": 1.37, "HSE06-D3(BJ)": 1.15, "rev-vdW-DF2": 0.87, "RPBE": 1.22, "ωB97M-V on a cluster": 1.34}, "agreement": "The slab's 3 methods with dispersion agree on the sign, and span 0.28 eV, or 26% of r²SCAN+rVV10's value. RPBE, without dispersion, has the same sign as r²SCAN+rVV10.", "zero_point_term_to_add_eV": {"r²SCAN+rVV10": 0.22}}, {"quantity": "reaction energy to the lowest product found", "definition": "The same equation's energy, to the lowest product of a separate search over sites and conformers, which a learned potential proposed and DFT relaxed. No path to that product was calculated. This case's series take this value. Its route or site: directly. In it O57 is bonded to H116 and Si53; Si81 is bonded to F115, C78 and C85; H116 is bonded to O57.", "eV": {"r²SCAN+rVV10": 0.83, "HSE06-D3(BJ)": 0.87, "rev-vdW-DF2": 0.6, "RPBE": 0.78}, "agreement": "The slab's 3 methods with dispersion agree on the sign, and span 0.27 eV, or 33% of r²SCAN+rVV10's value. RPBE, without dispersion, has the same sign as r²SCAN+rVV10."}], "states": {"about": "All of these are r²SCAN+rVV10's, unless a key names another method. An atom's number is its place in the cell, and a bonded neighbour is any atom within about 1.3 times the sum of the covalent radii, which at a saddle can be a mere contact. Energies count from the surface before the step, with any arriving gas far away. An imaginary wavenumber is from DFT's curvature along a direction that the optimiser's model gave, so its size is roughly a lower limit. Stiff vibrations are the harmonic ones above 1300 cm⁻¹, of the atoms around the reacting bonds alone. An atom's moment is that within its Voronoi cell. A slab's gap and edges are those of the whole thin slab at its k-points, surface states and underside included, so they aren't the material's own. The dipole is the whole cell's, and is positive where its positive end is on top. Bader's charges are from VASP's smooth valence density, in basins that critic2 found, and in tests lay up to 0.23 e from those of our DFT code (about 6% of Si's, and 10% of H's). ", "in_order": [{"state": "the surface before the step", "is": "a minimum", "lengths_Å": {"Si81–O57": 1.63}, "stiff_vibrations_per_cm": [1368, 1382, 3019, 3025, 3078, 3079], "bonded_neighbours_Å": {"O57": "Si53 1.61, Si81 1.63", "Si81": "F115 1.60, O57 1.63, C78 1.83, C85 1.84"}, "bader_charges_e": {"O57": -1.63, "Si81": 3.04}, "gap_eV": {"r²SCAN+rVV10": 6.29, "HSE06-D3(BJ)": 7.11}, "band_edges_from_the_vacuum_eV": {"r²SCAN+rVV10": {"highest_filled": -7.67, "lowest_empty": -1.38}, "HSE06-D3(BJ)": {"highest_filled": -8.38, "lowest_empty": -1.28}}, "dipole_e_Å": 0.11, "angles_deg": {"Si81–O57–Si53": 134}}, {"state": "the arriving gas", "is": "an atom of H", "bonded_neighbours_Å": {"H116": "none"}, "bader_charges_e": {"H116": 0.0}, "moments_muB": {"molecule": 1.0, "H116": 1.0}}, {"state": "the adsorbed complex", "is": "a minimum off the path, the lowest that was found with the gas whole, which may lie at another site", "energy_eV": -0.09, "lengths_Å": {"H116–H102": 2.21, "H116–O97": 2.82}, "stiff_vibrations_per_cm": [1367, 1381, 3018, 3024, 3077, 3078], "bonded_neighbours_Å": {"O97": "H101 0.96, Si73 1.62", "H102": "O98 0.96", "H116": "none"}, "bader_charges_e": {"O97": -1.49, "H102": 0.65, "H116": 0.01}, "moments_muB": {"cell": 1.0, "H116": 0.94}, "gap_eV": {"r²SCAN+rVV10": 4.74, "HSE06-D3(BJ)": 6.56}, "dipole_e_Å": 0.09}, {"state": "the path's start", "is": "a minimum", "energy_eV": 0.14, "lengths_Å": {"O57–H116": 2.28, "Si81–O57": 1.62}}, {"state": "the saddle", "is": "a saddle", "energy_eV": 1.58, "lengths_Å": {"O57–H116": 1.14, "Si81–O57": 1.83}, "angles_deg": {"Si81–O57–H116": 131}, "imaginary_wavenumber_per_cm": 749, "stiff_vibrations_per_cm": [1363, 1372, 2964, 3012, 3069, 3074], "bonded_neighbours_Å": {"O57": "H116 1.14, Si53 1.69, Si81 1.83", "Si81": "F115 1.61, O57 1.83, C78 1.85, C85 1.87", "H116": "O57 1.14"}, "bader_charges_e": {"O57": -1.58, "Si81": 2.74, "H116": 0.35}, "moments_muB": {"cell": 1.0, "H116": 0.34, "Si81": 0.26}, "gap_eV": {"r²SCAN+rVV10": 1.4, "HSE06-D3(BJ)": 1.73}, "dipole_e_Å": 0.07}, {"state": "the path's end", "is": "a minimum", "energy_eV": 1.06, "lengths_Å": {"O57–H116": 0.97, "Si81–O57": 2.44}, "stiff_vibrations_per_cm": [1363, 1368, 3008, 3015, 3081, 3090, 3627], "bonded_neighbours_Å": {"O57": "H116 0.97, Si53 1.64", "Si81": "F115 1.62, C78 1.86, C85 1.86", "H116": "O57 0.97"}, "bader_charges_e": {"O57": -1.49, "Si81": 2.25, "H116": 0.68}, "moments_muB": {"cell": 1.0, "Si81": 0.61}, "gap_eV": {"r²SCAN+rVV10": 2.32, "HSE06-D3(BJ)": 2.9}, "dipole_e_Å": 0.1}]}, "structures": {"about": "Positions in Å of the reacting groups and the atoms that hold them, with the vacuum along +z. The minima and saddles are r²SCAN+rVV10's. The slab is periodic in its plane, so two bonded atoms may be printed a cell apart.", "the saddle": "Si53 6.29 9.80 11.28; O57 4.98 10.82 11.58; C78 3.78 13.24 12.60; Si81 5.25 12.14 12.83; C85 6.64 13.31 13.26; F115 4.96 11.25 14.14; H116 4.02 10.33 11.21", "the path's end": "Si53 6.17 9.65 11.23; O57 4.75 10.45 11.44; C78 3.76 13.20 12.63; Si81 5.40 12.34 12.83; C85 6.60 13.67 13.34; F115 5.20 11.32 14.08; H116 3.97 9.92 11.68"}, "run_times": ["relaxations with the learned potential PET-MAD and D3(BJ) (115 atoms): 46 s on 8 vCPUs (Intel Xeon).", "search for the step's paths with the learned potential PET-MAD and D3(BJ) (116 atoms): 7,727 s on 16 vCPUs (AMD EPYC).", "starts for a second search with the learned potential PET-MAD and D3(BJ) (116 atoms): 407 s on 8 vCPUs (AMD EPYC).", "searches for saddles and their ends with a learned potential, and not DFT (116 atoms): 43 s on one shared H100.", "single points on a second search's paths with the learned potential PET-MAD and D3(BJ) (116 atoms): 179 s on 4 vCPUs (AMD EPYC).", "search for the lowest product with the learned potential PET-MAD and D3(BJ) (116 atoms): 319 s on 16 vCPUs (Intel Xeon).", "first guesses at the step's saddles with the learned potential PET-MAD and D3(BJ) (116 atoms): 374 s on 16 vCPUs (AMD EPYC).", "relaxations with a learned potential, and not DFT (116 atoms): 37 s on one shared H100.", "checks of the proposed structures with the learned potential PET-MAD and D3(BJ) (116 atoms): 28 s on 8 vCPUs (Intel Xeon).", "search for open lines to the bond with the learned potential PET-MAD and D3(BJ) (116 atoms): 514 s on 16 vCPUs (AMD EPYC).", "search for an intact product with the learned potential PET-MAD and D3(BJ) (116 atoms): 631 s on 16 vCPUs (AMD EPYC).", "single points of a molecule or a capped cluster in HSE06-D3(BJ), ωB97M-V, r²SCAN+rVV10, in a triple-zeta basis, in PySCF, 5 runs (1 to 16 atoms): 7 to 231 s each on 8 vCPUs (AMD EPYC, Intel Xeon).", "CCSD(T) of a molecule or a capped cluster in a triple-zeta basis, with MP2 in a quadruple-zeta one, in PySCF, 2 runs (1 to 15 atoms): 4 to 138 s each on 8 vCPUs (AMD EPYC).", "CCSD(T) of a molecule or a capped cluster in a triple-zeta basis, with MP2 in a quadruple-zeta one, in PySCF, 3 runs (16 atoms): 717 to 861 s each on 16 vCPUs (AMD EPYC)."]}